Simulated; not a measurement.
{"formula": "KLaSiS4", "space_group": "P2_1/m", "property": "orbital make-up of the electronic states", "method": {"name": "r²SCAN+rVV10, with Löwdin's projections of the states", "program": "our DFT code", "known_error": "In our tests on 61 crystals, our DFT code and VASP agreed within 0.05 eV on a centre and 1 point on a share nine times in ten, but another choice of orbitals often changes a share by 10 to 60% of itself, and typically moves a centre by 0.1 eV, or by 0.3 for an early metal's d and 0.7 for a metal's p."}, "notes": ["Our DFT code projects the states on free atoms' orbitals, made orthogonal by Löwdin's method, and our own script averages over energy, so counts and shares are approximate.", "A shell's centre is the mean energy of the middle 80% of its filled states, over all its element's atoms, and its marks are the means around their 10% and 90% points. Its count includes its share of the bonds, so a formally empty shell has one too.", "Energies are from the valence-band top, and states are counted down to −12 eV, or −17 for K 3p, La 5d, Si 3p and S 3p. A shell may have gaps between its marks, so its centre is a mean and needn't be a level. Weight in a distant band can pull a mark far out, and the centre too.", "The shares of the highest filled and the lowest empty state are means over any states that are degenerate with them. Those within 0.3 eV can differ, since a flatter band nearby can outweigh that state.", "The rest of the states lies in shells that aren't named, such as most elements' outer s, or in no orbital, as between the atoms. Most metals' empty p shells aren't projected on, so their neighbours' counts and shares take in part of that weight.", "The d shell of La is wide enough to take in part of the neighbours' states, so its weight in the filled states can be too high.", "The f shell of La is empty in the free atom, so its count is mixed in from other states, and its weight in the filled states depends much on the projection.", "r²SCAN puts the empty f levels of La too low, so their share of the lowest empty states can be too high.", "The remaining notes are on the crystal's structure and ground state.", "The gap in r²SCAN+rVV10 is typically 20 to 30% too narrow, by our tests."], "structure": {"cell": {"a": 6.564, "b": 6.571, "c": 8.604, "beta": 107.51}, "sites": [["K", "2e", 0.2218, 0.25, 0.4326], ["La", "2e", 0.267, 0.25, 0.9476], ["Si", "2e", 0.7103, 0.25, 0.8092], ["S", "2e", 0.8898, 0.25, 0.0619], ["S", "2e", 0.906, 0.25, 0.6564], ["S", "4f", 0.5002, 0.0024, 0.2317]], "relaxed_in": "r²SCAN+rVV10", "starting_structure": "a calculated one from the Materials Project"}, "values": {"filled_shells": {"K 3p": {"electrons_per_atom": 6.0, "centre_eV": -12.77, "lower_mark_eV": -12.9, "upper_mark_eV": -12.5}, "La 5d": {"electrons_per_atom": 1.7, "centre_eV": null, "lower_mark_eV": null, "upper_mark_eV": -0.8}, "La 4f": {"electrons_per_atom": 0.2, "centre_eV": -1.27, "lower_mark_eV": -5.0, "upper_mark_eV": -0.4}, "Si 3p": {"electrons_per_atom": 2.2, "centre_eV": null, "lower_mark_eV": null, "upper_mark_eV": -3.0}, "S 3p": {"electrons_per_atom": 4.8, "centre_eV": -1.86, "lower_mark_eV": -4.4, "upper_mark_eV": -0.5}}, "shares_within_0.3_eV_of_the_valence_band_top_percent": {"S 3p": 93, "La 4f": 2, "La 5d": 2, "the rest": 3}, "shares_within_0.3_eV_of_the_conduction_band_bottom_percent": {"La 5d": 61, "La 4f": 14, "S 3p": 8, "Si 3p": 2, "the rest": 14}, "shares_of_the_highest_filled_state_percent": {"S 3p": 94, "La 5d": 2, "La 4f": 1, "the rest": 3}, "shares_of_the_lowest_empty_state_percent": {"La 5d": 70, "S 3p": 9, "La 4f": 2, "Si 3p": 2, "the rest": 17}}, "ground_state": {"method": "r²SCAN+rVV10", "program": "our DFT code", "energy_above_hull_meV_per_atom": 0, "magnetic_order": "none"}, "notes_on_the_results": {"notes": ["Part of La 5d lies far down, among the s bands, which pull its lower mark down to −11.7 eV, and can pull its centre too, which comes out at −3.10 eV, so neither is given as a value.", "Part of Si 3p lies far down, among the s bands, which pull its lower mark down to −12.1 eV, and can pull its centre too, which comes out at −6.54 eV, so neither is given as a value.", "The highest energy at which K 3p holds most of the states is −12.64 eV, and the next band begins 0.55 eV above that."]}, "run_times": {"this_property": ["Our DFT code, r²SCAN+rVV10 single point with density of states (14 atoms, 48 k-points, 567-point k-mesh for the density of states): 34 s on 16 vCPUs (AMD EPYC)."]}}